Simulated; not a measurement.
{"formula": "YFeO3", "space_group": "Pnma", "property": "the band gap in LAK, TASK, mTASK or HLE17, semilocal stand-ins for a hybrid", "method": {"name": "a meta-GGA made for gaps, starting from the crystal as relaxed in r²SCAN+U (U = 2.5 eV on Fe)", "program": "VASP 6.6.1", "settings": {"functional": "HLE17"}, "run_in": "HLE17", "in_general": "Each meta-GGA is self-consistent on the ground state's structure and magnetic order, without spin–orbit coupling. Against measured gaps, our mean signed errors for s–p semiconductors and for insulators over 4.5 eV were: TASK +0.1 and −0.5 eV, mTASK +0.4 and +0.5, LAK −0.2 and −2.4, HLE17 −0.3 and −1.7, and r²SCAN −0.6 and −2.5. All were low for oxides with empty d shells, and TASK averaged −0.7 in oxides and fluorides. VASP gives the levels, and our own scripts find the band edges. Any check in GPAW calls Libxc through a wrapper of our own for LAK and HLE17, and makes some of its PAW files afresh.", "caveats": ["HLE17's authors scaled its exchange and correlation empirically, partly to match semiconductors' measured band gaps, and this crystal may have been among those used."]}, "structure": {"cell": {"a": 5.601, "b": 7.629, "c": 5.285}, "sites": [["Y", "4c", 0.0687, 0.25, 0.4811], ["Fe", "4a", 0, 0, 0], ["O", "4c", 0.459, 0.25, 0.6127], ["O", "8d", 0.1958, 0.558, 0.6929]], "relaxed_in": "r²SCAN+U (U = 2.5 eV on Fe)", "starting_structure": "a measured one from the Crystallography Open Database"}, "values": {"band_gap_in_HLE17_in_eV": 1.84, "excess_of_the_least_direct_gap_over_the_band_gap_in_HLE17_in_eV": 0}, "notes_on_the_results": {"notes": ["Band gap in HLE17, by VASP, on the structure and in the magnetic order that r²SCAN+U gave: 1.84 eV, direct, at the zone-boundary point k = (0, 0.5, 0.5). Here k is in the reciprocal axes of the conventional cell.", "Band gap in r²SCAN+U itself, by our DFT code in the ground state: 2.69 eV, direct, at the zone-boundary point k = (0, 0.5, 0.5).", "Moments within atomic spheres in HLE17: Fe 3.87 μB (r²SCAN+U has 3.94)."]}, "run_times": {"this_calculation": ["VASP, HLE17 ground state and band-edge search, including its r²SCAN start (20 atoms, 36 k-points, spin-polarised): 37 min on 16 vCPUs (Intel Xeon)."]}}